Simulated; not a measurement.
{"formula": "Fr2Tl3Cl5", "space_group": "C2/m", "property": "band gap", "method": {"name": "HSE06, without phonons or spin–orbit coupling, but for the values that name the coupling", "program": "dft", "known_error": "In our tests on ten halides of Tl or Pb, HSE06 without spin–orbit coupling missed the measured gap by 0.3 eV on average, either way."}, "notes": ["The change that spin–orbit coupling makes to the gap is from HSE06 made self-consistent with it.", "In our tests on five halides of Tl or Pb, HSE06's gap with the coupling was 0.4 to 1.0 eV narrower than the measured one.", "Coordinates of k are in the reciprocal axes of the conventional cell.", "The remaining notes are on the crystal's structure and ground state.", "Nearly all the compounds of Fr from which the hull is built are copies of like elements' compounds, so a missing competing phase is likelier than usual."], "structure": {"cell": {"a": 16.85, "b": 4.539, "c": 11.945, "beta": 126.36}, "sites": [["Fr", "4i", 0.1684, 0, 0.7665], ["Tl", "2a", 0, 0, 0], ["Tl", "4i", 0.3866, 0, 0.6291], ["Cl", "2d", 0, 0.5, 0.5], ["Cl", "4i", 0.2033, 0, 0.3052], ["Cl", "4i", 0.4082, 0, 0.0826]], "relaxed_in": "r²SCAN+rVV10", "starting_structure": "a guess, made by putting other elements into another crystal's structure, with its cell estimated from like compounds, by learned potentials and a fit to DFT's volumes"}, "values": {"band_gap_eV": 3.8, "gap_type": "direct", "valence_top_at": "zone-boundary point k = (0.5, 0.5, 0)", "conduction_bottom_at": "zone-boundary point k = (0.5, 0.5, 0)", "least_direct_gap_eV": 3.8, "band_gap_with_spin_orbit_eV": 3.62, "least_direct_gap_with_spin_orbit_eV": 3.62}, "ground_state": {"method": "r²SCAN+rVV10", "program": "dft", "energy_above_hull_meV_per_atom": 52, "band_gap_eV": 3.17, "band_gap_with_spin_orbit_eV": 3.0, "magnetic_order": "none"}, "run_times": {"this_property": ["HSE06 single point with band energies, 2 runs (10 atoms): 97 s (16 k-points, bands at 1 k-point) and 1.7 min (24 k-points, bands at 3 k-points) on 16 vCPUs (AMD EPYC).", "HSE06+SOC single point with band energies (10 atoms, 16 k-points, bands at 1 k-point): 5.1 min on 32 vCPUs (Intel Xeon).", "Together these used 3.6 vCPU-hours."]}}